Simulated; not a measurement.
{"subject": "A step of wet etching: the Si–O bond of Si(OSiH₃)₂F–OSiH₃, attacked in water by H₂SO₄, with 3 further water molecules", "context": "The cluster is a free molecule that stands for one site of SiO₂, with no lattice to hold it. The etchant is met in hot sulfuric acid. Clusters and etchants are crossed systematically, so this needn't be a workable etch, and one step's rate isn't a film's etch rate.", "cluster_smiles": "F[Si:1](O[SiH3])(O[SiH3])[O:2][SiH3]", "etchant_smiles": "[OH:3]S(O)(=O)=O", "numbered_atoms": "1 is the centre, 2 leaves it, and 3 or an atom like it attacks. Protons on N, O, S and halogens are free to move, so the names are of the starting forms.", "total_charge": 0, "method": {"search": "A learned potential (OrbMol-v2), with a correction for the solvent that we fitted to DFT, searched at random for the complexes, intermediates and saddles, with protons passing directly or by way of the other molecules. It kept only paths on which the named etchant breaks the named bond, though a water may bind the centre too, and which leave the cluster's other bonds whole. So an attack by another of the molecules, on another bond or on a capping group may be faster. Most of that search ran on a quicker network that we taught to copy the potential, which then refined the lowest. All structures are closed shells, so no path by way of radicals, or of the solid's own electrons and holes, was searched.", "structures_and_vibrations": "B3LYP-D4 in PySCF, in a C-PCM continuum of water with SMD's radii (but at least 2 Å for metals), then converged the lowest candidates, followed each saddle downhill to both its ends by relaxations in short steps, and gave the vibrations, by differences of its forces. Its basis is def2-SVP on H to F, and def2-TZVP on heavier atoms without the main groups' f functions, with diffuse functions on N, chalcogens and halogens. Every structure, vibration and energy here is from DFT or beyond. ", "energies": "Final energies are single points by PySCF, in the def2-TZVPD basis with density fitting, in SMD's continuum of water at 25 °C, with SMD18's radii for Br and I and at least 2 Å for each metal. Elements past Kr have def2's scalar-relativistic core potentials, and there is no other relativity, no spin–orbit coupling and no counterpoise correction. The second continuum is C-PCM, with 1.2 times the van der Waals radii (1.32 Å for H, and at least 2.4 Å for metals) and no surface tensions. The values in a vacuum are on the same structures. There most ions with two or more negative charges don't bind their last electrons, which only the basis holds in. CCSD(T) is a composite estimate of its basis limit in a vacuum, with ωB97M-V's solvation energy added: Hartree–Fock in quadruple zeta, MP2's correlation extrapolated from triple and quadruple zeta (both by PySCF), and Psi4's DLPNO-CCSD(T) less its local MP2 in triple zeta, with its normal cut-offs, but for a tight one on pairs and looser ones on triples. The bases are jun-cc-pV(n+d)Z for H, B to F and Al to Cl, cc-pwCVnZ for the d block, and aug-cc-pwCVnZ less its highest diffuse shell for the heavier p block, with core potentials from Cu on. The d block's outer cores and the heavier p block's d shells are correlated, and other cores are frozen. On 14 small reactions of ours, the local approximation was 0.014 eV (0.6% of their mean size) from canonical CCSD(T) on average, and at most 0.04 eV (3%), and bound every complex a little too weakly. ωB97M-V was repeated in def2-QZVPPD, as a check of the basis. Psi4 repeated ωB97M-V as a second code, with PCMSolver's IEF-PCM on the same spheres, in the median of five tilings. It began from PySCF's orbitals in a small basis, and took from PySCF SMD's surface tensions and any core potentials' integrals.", "charges_and_bond_orders": "Charges, Wiberg's bond orders (both in intrinsic atomic orbitals) and frontier levels are ωB97M-V's in SMD. Atoms are numbered by their lines in that point's own structure, and angles are in degrees.", "free_energies": "A free energy adds to each method's energy the zero-point and thermal terms of a rigid rotor and harmonic oscillator, with Grimme's free-rotor entropy for soft modes, at 1 mol/L. Each state is the lowest arrangement that was found for it, with no symmetry number or entropy of conformers, so values are for one bond. Changes of conformer and of hydrogen bonds, the moves of protons away from an intermediate's centre or within the reactants' and products' complexes, and a metal's uptake of water are all taken to be fast.", "barriers_and_rates": "The barrier is the largest rise in free energy along the path, from the separate reactants, their complex, or any intermediate that is reached before that rise's top. B3LYP-D4, with estimated thermal terms, judges which minima off the path are so reached. But where such a minimum seemed deep enough to raise the barrier, and its way in lay within about 30 kJ/mol of that top, ωB97M-V at 25 °C settles it for all methods. Every method's barrier is along the path that is lowest by ωB97M-V, which needn't be its own lowest. Rates are Eyring's, with no tunnelling or recrossing. The continuum is that of pure water at 25 °C at every temperature, which is a rough stand-in for a hot or concentrated bath, and its own entropy is counted in the energy. Bringing molecules together costs a gas's entropy here, so a barrier from the separate reactants probably grows too fast with temperature, by roughly 15 kJ/mol in 100 K, and these rates give no reliable activation energy."}, "known_errors": "These calculations missed their check against measurements, in every method. On 31 measured rates of molecules in water, ωB97M-V's barriers are 13 kJ/mol (17%) off on average, which is over a hundredfold in rate. It orders 49 of 53 clearly different pairs of molecules' rates rightly, but its differences are about as far off as the measured ones are large. Against 19 etch rates of Si, Ge and their compounds, each taken as one site's barrier, it's 27 kJ/mol (30%) off, and orders only 16 of 21 clear pairs rightly, so it doesn't predict selectivities. Its 22 activation energies are 30 kJ/mol (51%) too low on average. No molecule tested an oxidation, fluoride's attack on Si, or any bond of Si or Ge but Si–O, and nothing tested HfO₂, ZrO₂, a low-k film or any III–V compound but AlN. For Si–O bonds, ωB97M-V's barriers are 13 kJ/mol (19%) too high on average for four methylsiloxanes with H₃O⁺ and OH⁻, but 30 (30%) too low against six etch rates of silica. In our own tests, three new searches in place of the one, with an earlier and less thorough way of following them up, moved 102 barriers by 4 kJ/mol (6%) on average, 13 of them by over 10, and by at most 26. Converging and vibrating the structures again in a triple-zeta basis on every atom moved 21 smaller cases' barriers by 1.2 kJ/mol (1.4%) on average, and by at most 4. The forces leave out the grid's response. Adding it, on a finer grid, moved 34 structures' free energies by 0.3 kJ/mol on average (0.4% of a typical barrier), and by at most 3.", "separate_reactants": {"about": "The zero of every level is the cluster alone at 1 mol/L, and the etchant together with its waters at 1 mol/L, each in the continuum. That leaves out the coming together of HSO₄⁻ and H₃O⁺ from a dilute bath, whose free energy is +21 kJ/mol by ωB97M-V at 1 mol/L, from three waters round each.", "cluster": {"centre": "Si2", "centre's_charge": 2.02, "centre's_neighbours": [{"atoms": "Si2–O7", "group": "O(Si), which leaves", "length_ang": 1.605, "bond_order": 0.75, "charge": -1.02, "hydrogen_bonds_accepted": 0}, {"atoms": "Si2–F1", "group": "F", "length_ang": 1.605, "bond_order": 0.63, "charge": -0.58, "hydrogen_bonds_accepted": 0, "angle_from_the_leaving_atom": 107}, {"atoms": "Si2–O3", "group": "O(Si)", "length_ang": 1.606, "bond_order": 0.75, "charge": -1.02, "hydrogen_bonds_accepted": 0, "angle_from_the_leaving_atom": 112}, {"atoms": "Si2–O5", "group": "O(Si)", "length_ang": 1.606, "bond_order": 0.75, "charge": -1.02, "hydrogen_bonds_accepted": 0, "angle_from_the_leaving_atom": 112}], "highest_filled_eV": -11.24, "lowest_empty_eV": 0.705}, "etchant_with_its_waters": {"molecules": "HSO₄⁻ + H₃O⁺ + 2 H₂O", "highest_filled_eV": -10.471, "imaginary_modes_counted_as_real_per_cm": ["7i"]}}, "mechanism": "associative: the centre takes a new group, and the bond breaks afterwards", "lowest_path_found": [{"point": "the reactants' complex", "molecules": "Si₄H₉O₃F + HSO₄⁻ + H₃O⁺ + 2 H₂O", "free_energy_at_25_C_kJ_per_mol": {"ωB97M-V": 31.3, "PBE0-D3(BJ)": 35.3, "r²SCAN-D4": 35.1, "LC-ωPBE-D3(BJ)": 32.7, "ωB97M-V in C-PCM": 31.1}, "energy_without_thermal_terms_by_ωB97M-V_kJ_per_mol": -42.3, "centre": "Si2", "centre's_charge": 2.0, "centre's_neighbours": [{"atoms": "Si2–O7", "group": "O(Si), which leaves", "length_ang": 1.625, "bond_order": 0.72, "charge": -1.0, "hydrogen_bonds_accepted": 1}, {"atoms": "Si2–F1", "group": "F", "length_ang": 1.61, "bond_order": 0.62, "charge": -0.58, "hydrogen_bonds_accepted": 0, "angle_from_the_leaving_atom": 105}, {"atoms": "Si2–O3", "group": "O(Si)", "length_ang": 1.602, "bond_order": 0.76, "charge": -1.01, "hydrogen_bonds_accepted": 0, "angle_from_the_leaving_atom": 113}, {"atoms": "Si2–O5", "group": "O(Si)", "length_ang": 1.6, "bond_order": 0.77, "charge": -1.01, "hydrogen_bonds_accepted": 0, "angle_from_the_leaving_atom": 112}]}, {"point": "saddle 1", "what": "Between the two ends of its descents, Si2–O13 forms.", "unstable_mode_per_cm": "89i", "that_mode_mostly_changes": ["Si2–O13"], "free_energy_at_25_C_kJ_per_mol": {"ωB97M-V": 61.9, "PBE0-D3(BJ)": 69.8, "r²SCAN-D4": 64.6, "LC-ωPBE-D3(BJ)": 67.5, "ωB97M-V in C-PCM": 62.2}, "energy_without_thermal_terms_by_ωB97M-V_kJ_per_mol": -6.4, "centre": "Si2", "centre's_charge": 1.93, "centre's_neighbours": [{"atoms": "Si2–O7", "group": "O(Si), which leaves", "length_ang": 1.639, "bond_order": 0.7, "charge": -1.0, "hydrogen_bonds_accepted": 1}, {"atoms": "Si2–F1", "group": "F", "length_ang": 1.67, "bond_order": 0.54, "charge": -0.6, "hydrogen_bonds_accepted": 0, "angle_from_the_leaving_atom": 97}, {"atoms": "Si2–O3", "group": "O(Si)", "length_ang": 1.62, "bond_order": 0.74, "charge": -1.01, "hydrogen_bonds_accepted": 0, "angle_from_the_leaving_atom": 120}, {"atoms": "Si2–O5", "group": "O(Si)", "length_ang": 1.624, "bond_order": 0.73, "charge": -1.01, "hydrogen_bonds_accepted": 0, "angle_from_the_leaving_atom": 116}, {"atoms": "Si2–O13", "group": "O(S)", "length_ang": 2.2, "bond_order": 0.24, "charge": -0.95, "hydrogen_bonds_accepted": 0, "angle_from_the_leaving_atom": 80}]}, {"point": "intermediate 1", "what": "an adduct", "molecules": "Si₄H₁₀SO₇F⁻ + H₃O⁺ + 2 H₂O", "free_energy_at_25_C_kJ_per_mol": {"ωB97M-V": 58.2, "PBE0-D3(BJ)": 65.5, "r²SCAN-D4": 58.8, "LC-ωPBE-D3(BJ)": 60.7, "ωB97M-V in C-PCM": 51.5}, "energy_without_thermal_terms_by_ωB97M-V_kJ_per_mol": -17.4, "centre": "Si2", "centre's_charge": 1.9, "centre's_neighbours": [{"atoms": "Si2–O7", "group": "O(Si), which leaves", "length_ang": 1.656, "bond_order": 0.69, "charge": -1.0, "hydrogen_bonds_accepted": 1}, {"atoms": "Si2–F1", "group": "F", "length_ang": 1.711, "bond_order": 0.49, "charge": -0.6, "hydrogen_bonds_accepted": 0, "angle_from_the_leaving_atom": 93}, {"atoms": "Si2–O3", "group": "O(Si)", "length_ang": 1.663, "bond_order": 0.69, "charge": -1.0, "hydrogen_bonds_accepted": 1, "angle_from_the_leaving_atom": 121}, {"atoms": "Si2–O5", "group": "O(Si)", "length_ang": 1.654, "bond_order": 0.69, "charge": -0.99, "hydrogen_bonds_accepted": 1, "angle_from_the_leaving_atom": 118}, {"atoms": "Si2–O13", "group": "O(S)", "length_ang": 1.879, "bond_order": 0.42, "charge": -0.92, "hydrogen_bonds_accepted": 0, "angle_from_the_leaving_atom": 88}]}, {"point": "saddle 2", "what": "Between the two ends of its descents, H29 moves from O14 to O7.", "unstable_mode_per_cm": "402i", "that_mode_mostly_changes": ["O14–H29", "O7–H29"], "free_energy_at_25_C_kJ_per_mol": {"ωB97M-V": 66.5, "PBE0-D3(BJ)": 73.4, "r²SCAN-D4": 65.5, "LC-ωPBE-D3(BJ)": 66.1, "ωB97M-V in C-PCM": 56.7}, "energy_without_thermal_terms_by_ωB97M-V_kJ_per_mol": 8.4, "note": "By ωB97M-V, with the thermal terms, it lies under a neighbouring minimum, and so is no barrier from that side.", "centre": "Si2", "centre's_charge": 1.92, "centre's_neighbours": [{"atoms": "Si2–O7", "group": "OH(Si), which leaves", "length_ang": 1.805, "bond_order": 0.47, "charge": -0.89, "hydrogen_bonds_accepted": 0}, {"atoms": "Si2–F1", "group": "F", "length_ang": 1.631, "bond_order": 0.59, "charge": -0.58, "hydrogen_bonds_accepted": 0, "angle_from_the_leaving_atom": 88}, {"atoms": "Si2–O3", "group": "O(Si)", "length_ang": 1.62, "bond_order": 0.73, "charge": -1.01, "hydrogen_bonds_accepted": 0, "angle_from_the_leaving_atom": 92}, {"atoms": "Si2–O5", "group": "O(Si)", "length_ang": 1.629, "bond_order": 0.71, "charge": -1.01, "hydrogen_bonds_accepted": 0, "angle_from_the_leaving_atom": 91}, {"atoms": "Si2–O12", "group": "O(S)", "length_ang": 1.865, "bond_order": 0.45, "charge": -0.92, "hydrogen_bonds_accepted": 0, "angle_from_the_leaving_atom": 175}], "other_changing_bonds": [{"atoms": "O7–H29", "length_ang": 1.163, "bond_order": 0.45}, {"atoms": "O14–H29", "length_ang": 1.259, "bond_order": 0.37}]}, {"point": "intermediate 2", "what": "an adduct", "molecules": "Si₄H₁₁SO₇F + 3 H₂O", "free_energy_at_25_C_kJ_per_mol": {"ωB97M-V": 72.2, "PBE0-D3(BJ)": 78.2, "r²SCAN-D4": 75.7, "LC-ωPBE-D3(BJ)": 70.8, "ωB97M-V in C-PCM": 64.1}, "energy_without_thermal_terms_by_ωB97M-V_kJ_per_mol": 7.9, "centre": "Si2", "centre's_charge": 1.93, "centre's_neighbours": [{"atoms": "Si2–O7", "group": "OH(Si), which leaves", "length_ang": 1.853, "bond_order": 0.42, "charge": -0.85, "hydrogen_bonds_accepted": 0}, {"atoms": "Si2–F1", "group": "F", "length_ang": 1.619, "bond_order": 0.62, "charge": -0.58, "hydrogen_bonds_accepted": 0, "angle_from_the_leaving_atom": 88}, {"atoms": "Si2–O3", "group": "O(Si)", "length_ang": 1.615, "bond_order": 0.73, "charge": -1.01, "hydrogen_bonds_accepted": 0, "angle_from_the_leaving_atom": 91}, {"atoms": "Si2–O5", "group": "O(Si)", "length_ang": 1.627, "bond_order": 0.71, "charge": -1.01, "hydrogen_bonds_accepted": 0, "angle_from_the_leaving_atom": 89}, {"atoms": "Si2–O12", "group": "O(S)", "length_ang": 1.835, "bond_order": 0.47, "charge": -0.92, "hydrogen_bonds_accepted": 0, "angle_from_the_leaving_atom": 176}]}, {"point": "saddle 3", "what": "Between the two ends of its descents, Si2–O7 breaks.", "unstable_mode_per_cm": "70i", "that_mode_mostly_changes": ["Si2–O7"], "free_energy_at_25_C_kJ_per_mol": {"ωB97M-V": 73.2, "PBE0-D3(BJ)": 75.7, "r²SCAN-D4": 74.7, "LC-ωPBE-D3(BJ)": 73.1, "ωB97M-V in C-PCM": 69.2}, "energy_without_thermal_terms_by_ωB97M-V_kJ_per_mol": -3.0, "centre": "Si2", "centre's_charge": 1.94, "centre's_neighbours": [{"atoms": "Si2–O7", "group": "OH(Si), which leaves", "length_ang": 2.153, "bond_order": 0.25, "charge": -0.84, "hydrogen_bonds_accepted": 0}, {"atoms": "Si2–F1", "group": "F", "length_ang": 1.67, "bond_order": 0.53, "charge": -0.58, "hydrogen_bonds_accepted": 1, "angle_from_the_leaving_atom": 178}, {"atoms": "Si2–O3", "group": "O(Si)", "length_ang": 1.613, "bond_order": 0.76, "charge": -1.01, "hydrogen_bonds_accepted": 0, "angle_from_the_leaving_atom": 86}, {"atoms": "Si2–O5", "group": "O(Si)", "length_ang": 1.62, "bond_order": 0.73, "charge": -1.0, "hydrogen_bonds_accepted": 0, "angle_from_the_leaving_atom": 82}, {"atoms": "Si2–O12", "group": "O(S)", "length_ang": 1.663, "bond_order": 0.67, "charge": -0.94, "hydrogen_bonds_accepted": 0, "angle_from_the_leaving_atom": 86}]}, {"point": "the products' complex", "molecules": "Si₃H₆SO₆F⁻ + SiH₄O + H₃O⁺ + 2 H₂O", "free_energy_at_25_C_kJ_per_mol": {"ωB97M-V": 45.1, "PBE0-D3(BJ)": 44.3, "r²SCAN-D4": 43.6, "LC-ωPBE-D3(BJ)": 44.1, "ωB97M-V in C-PCM": 41.2}, "energy_without_thermal_terms_by_ωB97M-V_kJ_per_mol": -24.4, "centre": "Si2", "centre's_charge": 2.01, "centre's_neighbours": [{"atoms": "Si2–O7", "group": "OH(Si), which leaves", "length_ang": 3.438, "bond_order": 0, "charge": -0.86, "hydrogen_bonds_accepted": 1}, {"atoms": "Si2–F1", "group": "F", "length_ang": 1.599, "bond_order": 0.64, "charge": -0.57, "hydrogen_bonds_accepted": 0}, {"atoms": "Si2–O3", "group": "O(Si)", "length_ang": 1.591, "bond_order": 0.78, "charge": -1.01, "hydrogen_bonds_accepted": 0}, {"atoms": "Si2–O5", "group": "O(Si)", "length_ang": 1.592, "bond_order": 0.78, "charge": -1.01, "hydrogen_bonds_accepted": 0}, {"atoms": "Si2–O12", "group": "O(S)", "length_ang": 1.657, "bond_order": 0.67, "charge": -0.95, "hydrogen_bonds_accepted": 1}]}], "barrier": {"at_25_C_kJ_per_mol": {"ωB97M-V": 73.2, "PBE0-D3(BJ)": 78.2, "r²SCAN-D4": 75.7, "LC-ωPBE-D3(BJ)": 73.1, "ωB97M-V in C-PCM": 69.2}, "range_over_the_methods_kJ_per_mol": 9.0, "that_range_as_percent_of_ωB97M-V's_barrier": 12, "by_ωB97M-V_it_runs": "from the separate reactants to saddle 3", "its_parts_by_ωB97M-V_kJ_per_mol": {"energy_in_a_vacuum": -120.9, "the_continuum": 117.9, "zero_point_energy": 11.3, "thermal_enthalpy": -3.2, "minus_T_times_entropy": 68.2}, "the_same_rise_by_the_structures'_B3LYP-D4_kJ_per_mol": 71.7, "the_same_rise_in_repeats_kJ_per_mol": {"ωB97M-V/def2-QZVPPD": 76.0, "ωB97M-V by Psi4": 73.5}}, "rates": [{"celsius": 25, "barrier_by_ωB97M-V_kJ_per_mol": 73.2, "log10_of_the_rate_per_second_with_1_mol_per_L_of_etchant_with_its_parts_together": {"ωB97M-V": 0.0, "PBE0-D3(BJ)": -0.9, "r²SCAN-D4": -0.5, "LC-ωPBE-D3(BJ)": 0.0, "ωB97M-V in C-PCM": 0.7}}, {"celsius": 80, "barrier_by_ωB97M-V_kJ_per_mol": 85.2, "log10_of_the_rate_per_second_with_1_mol_per_L_of_etchant_with_its_parts_together": {"ωB97M-V": 0.3, "PBE0-D3(BJ)": -0.2, "r²SCAN-D4": 0.1, "LC-ωPBE-D3(BJ)": 0.3, "ωB97M-V in C-PCM": 0.9}}, {"celsius": 160, "barrier_by_ωB97M-V_kJ_per_mol": 102.4, "log10_of_the_rate_per_second_with_1_mol_per_L_of_etchant_with_its_parts_together": {"ωB97M-V": 0.6, "PBE0-D3(BJ)": 0.3, "r²SCAN-D4": 0.4, "LC-ωPBE-D3(BJ)": 0.6, "ωB97M-V in C-PCM": 1.1}}], "net_reaction": {"about": "That bond's reaction with the neutral reagent, between separate molecules in the continuum with no explicit water, each at 1 mol/L but for water, which is pure. Against eight measured equilibria, ωB97M-V's net reactions are 28 kJ/mol (109%) too favourable for the four in which HF replaces a borate's OH, and 6 (47%) off on average for the rest.", "smiles": "F[Si](O[SiH3])(O[SiH3])O[SiH3] + O=S(=O)(O)O >> O=S(=O)(O)O[Si](F)(O[SiH3])O[SiH3] + O[SiH3]", "free_energy_at_25_C_kJ_per_mol": {"ωB97M-V": 31.8, "PBE0-D3(BJ)": 33.0, "r²SCAN-D4": 33.0, "LC-ωPBE-D3(BJ)": 31.7, "CCSD(T)": 32.9, "ωB97M-V in C-PCM": 31.7}, "energy_without_thermal_terms_by_ωB97M-V_kJ_per_mol": 24.5}, "other_saddles_or_held_points": {"about": "These are the structures' own B3LYP-D4 energies, with no thermal terms, above the reactants' complex. None is on the paths above.", "list": [{"between": ["intermediate 1", "an adduct"], "is_a_saddle": true, "energy_kJ_per_mol": 64.1, "changing_bonds_ang": ["O–H 1.14", "O–H 1.29"]}, {"between": ["the reactants' complex", "intermediate 2"], "is_a_saddle": true, "energy_kJ_per_mol": 64.7, "changing_bonds_ang": ["Si–O 1.87", "O–H 1.16", "O–H 1.26", "O–H 1.65"]}]}, "starts_in_the_search": 9986, "series": ["Si–OSiH₃, with F or OSiH₃ on the centre, in which what changes is the number of OSiH₃ groups on the centre", "Si(OSiH₃)₂R–OSiH₃, in which what changes is the group R on the centre", "Si(OSiH₃)₂F–OSiH₃ with each etchant"], "structures_ang": {"the separate cluster": ["F -1.086 2.367 -0.563", "Si -0.433 0.937 -0.238", "O 0.934 1.213 0.558", "Si 2.558 0.988 0.772", "O -1.490 0.125 0.658", "Si -1.911 -0.629 2.069", "O -0.168 0.209 -1.644", "Si -0.313 -1.086 -2.662", "H 3.202 2.317 0.859", "H 2.765 0.236 2.030", "H 3.104 0.226 -0.376", "H -2.403 -1.984 1.737", "H -2.980 0.158 2.723", "H -0.724 -0.715 2.952", "H 1.004 -1.755 -2.765", "H -0.735 -0.583 -3.988", "H -1.322 -2.026 -2.122"], "the reactants' complex": ["F 1.741 0.459 3.517", "Si 1.058 0.693 2.078", "O 0.754 2.264 1.999", "Si 0.430 3.660 1.175", "O 2.120 0.144 1.015", "Si 2.669 -0.129 -0.520", "O -0.295 -0.208 2.090", "Si -1.932 -0.055 2.386", "O -0.851 0.699 -2.952", "S -1.281 1.053 -1.450", "O -2.069 2.258 -1.604", "O -2.084 -0.096 -0.981", "O -0.057 1.214 -0.685", "O 0.315 -2.776 1.024", "O -1.127 -2.485 -1.039", "O 0.131 -1.826 -3.253", "H 0.758 4.770 2.101", "H 1.282 3.763 -0.030", "H -1.002 3.724 0.825", "H 2.793 1.142 -1.262", "H 4.012 -0.738 -0.370", "H 1.784 -1.076 -1.224", "H -2.134 -0.033 3.854", "H -2.592 -1.239 1.803", "H -2.433 1.202 1.796", "H -0.437 -0.206 -3.030", "H -0.182 -2.229 -4.080", "H 0.001 -3.493 1.597", "H 0.140 -1.948 1.518", "H -0.515 -2.644 -0.214", "H -1.536 -1.556 -0.940", "H -0.562 -2.413 -1.868", "H 1.100 -1.893 -3.277"], "saddle 1": ["F 1.491 1.275 2.125", "Si 0.346 0.864 0.981", "O -0.142 2.364 0.613", "Si 0.244 3.937 0.930", "O 1.321 0.072 -0.048", "Si 2.908 -0.388 -0.073", "O -0.580 -0.077 1.953", "Si -0.818 -0.143 3.598", "O -0.338 0.848 -2.647", "S -1.655 0.706 -1.771", "O -2.256 2.015 -1.823", "O -2.460 -0.361 -2.384", "O -1.231 0.268 -0.432", "O -0.919 -2.658 0.743", "O -1.356 -2.670 -1.734", "O 0.687 -1.624 -3.027", "H 0.054 4.230 2.370", "H 1.652 4.203 0.549", "H -0.664 4.781 0.122", "H 3.790 0.801 -0.130", "H 3.229 -1.199 1.125", "H 3.098 -1.207 -1.293", "H 0.353 -0.762 4.261", "H -2.020 -0.978 3.814", "H -1.036 1.224 4.123", "H 0.107 -0.040 -2.782", "H 0.714 -1.862 -3.969", "H -1.615 -3.115 1.242", "H -0.893 -1.744 1.102", "H -1.185 -2.667 -0.696", "H -1.932 -1.873 -1.950", "H -0.487 -2.462 -2.197", "H 1.593 -1.760 -2.699"], "intermediate 1": ["F 1.600 1.118 1.617", "Si 0.475 0.596 0.439", "O 0.085 2.163 0.044", "Si 0.559 3.618 0.710", "O 1.628 -0.217 -0.426", "Si 3.283 -0.294 -0.231", "O -0.414 -0.248 1.552", "Si -0.401 -0.245 3.217", "O -1.650 1.942 -2.051", "S -2.055 0.607 -1.302", "O -2.894 0.940 -0.183", "O -2.634 -0.238 -2.321", "O -0.739 0.016 -0.873", "O -1.617 -2.639 0.617", "O -1.511 -2.743 -1.917", "O 0.914 -2.192 -2.295", "H 0.205 3.673 2.145", "H 2.012 3.829 0.524", "H -0.196 4.651 -0.036", "H 3.872 1.063 -0.274", "H 3.629 -0.969 1.039", "H 3.782 -1.092 -1.373", "H 0.842 -0.858 3.736", "H -1.567 -1.058 3.630", "H -0.544 1.137 3.727", "H -0.992 2.402 -1.470", "H 1.102 -1.434 -1.695", "H -2.520 -2.655 0.971", "H -1.237 -1.777 0.900", "H -1.592 -2.741 -0.879", "H -2.019 -1.953 -2.227", "H -0.504 -2.534 -2.123", "H 1.098 -1.868 -3.192"], "saddle 2": ["F -0.494 -0.240 -1.159", "Si 0.201 -0.588 0.274", "O 0.080 0.514 1.455", "Si 0.653 1.749 2.374", "O 0.989 -1.999 0.477", "Si 2.495 -2.660 0.284", "O -1.352 -1.363 0.771", "Si -1.602 -2.963 1.228", "O 0.967 2.406 -0.825", "S 2.021 1.458 -1.129", "O 1.945 1.094 -2.639", "O 1.780 0.155 -0.384", "O 3.373 1.881 -0.887", "O -3.089 0.314 0.625", "O -0.387 1.171 -3.632", "O -1.943 2.381 -0.587", "H 0.506 1.358 3.796", "H -0.151 2.964 2.113", "H 2.081 2.011 2.085", "H 2.390 -4.065 0.736", "H 3.485 -1.938 1.116", "H 2.899 -2.621 -1.139", "H -3.050 -3.043 1.524", "H -1.257 -3.874 0.117", "H -0.814 -3.277 2.437", "H -3.371 0.593 1.513", "H -0.403 0.795 -4.528", "H -2.670 1.122 0.193", "H -2.224 -0.594 0.734", "H 0.982 1.107 -3.034", "H -0.957 0.591 -3.099", "H -2.111 3.216 -0.122", "H -0.972 2.343 -0.690"], "intermediate 2": ["F -0.935 -0.341 -2.004", "Si -0.154 -0.519 -0.597", "O -0.332 0.654 0.499", "Si -0.455 1.293 2.000", "O 0.701 -1.878 -0.333", "Si 2.212 -2.521 -0.535", "O -1.655 -1.396 0.044", "Si -1.745 -2.954 0.703", "O 0.336 2.407 -2.068", "S 1.557 1.755 -1.656", "O 2.669 1.829 -2.569", "O 1.322 0.283 -1.333", "O 1.948 2.413 -0.304", "O -3.530 0.227 -0.086", "O 3.594 1.163 1.163", "O -2.428 2.470 -1.129", "H -0.870 2.708 1.870", "H 0.859 1.210 2.682", "H -1.464 0.545 2.788", "H 3.213 -1.731 0.217", "H 2.567 -2.552 -1.972", "H 2.154 -3.898 0.003", "H -3.160 -3.098 1.105", "H -1.388 -3.950 -0.326", "H -0.855 -3.043 1.877", "H -3.146 1.060 -0.481", "H 3.103 0.884 1.955", "H -4.231 -0.056 -0.694", "H -2.512 -0.763 0.007", "H 2.644 1.876 0.251", "H 3.925 0.337 0.771", "H -1.484 2.404 -1.376", "H -2.460 3.180 -0.469"], "saddle 3": ["F 1.944 0.677 -0.302", "Si 0.320 0.702 -0.691", "O 0.477 1.426 -2.123", "Si -0.387 1.900 -3.455", "O -0.191 1.531 0.604", "Si 0.368 2.411 1.892", "O -1.790 0.685 -1.119", "Si -2.916 1.612 -0.263", "O -1.919 -1.930 -1.378", "S -0.842 -2.109 -0.407", "O -1.270 -1.888 0.968", "O 0.221 -0.958 -0.715", "O -0.083 -3.331 -0.609", "O 2.620 -3.368 0.003", "O 2.730 -1.278 1.415", "O 0.697 -1.550 2.887", "H -1.376 2.937 -3.088", "H 0.598 2.463 -4.406", "H -1.066 0.736 -4.066", "H 1.349 3.416 1.423", "H 1.000 1.504 2.876", "H -0.807 3.079 2.491", "H -3.024 1.153 1.137", "H -2.479 3.017 -0.347", "H -4.210 1.421 -0.957", "H -2.089 -0.205 -1.440", "H 1.664 -3.447 -0.224", "H 2.724 -2.150 0.838", "H 2.837 -4.167 0.510", "H 1.902 -1.345 2.050", "H 2.557 -0.530 0.797", "H -0.066 -1.645 2.271", "H 0.506 -0.767 3.427"], "the products' complex": ["F -0.060 3.651 -0.678", "Si 0.050 2.180 -0.061", "O 1.446 2.035 0.688", "Si 3.067 1.862 0.969", "O -1.222 1.957 0.871", "Si -2.049 1.222 2.104", "O 0.308 -1.092 0.962", "Si 0.908 -1.497 2.464", "O 1.771 -0.457 -1.216", "S 1.102 0.391 -2.200", "O 0.348 -0.355 -3.193", "O -0.072 1.143 -1.348", "O 1.934 1.447 -2.729", "O -2.747 0.056 -1.491", "O -1.696 -2.023 -0.410", "O -0.408 -2.924 -2.420", "H 3.411 2.721 2.123", "H 3.352 0.447 1.285", "H 3.819 2.286 -0.232", "H -2.700 -0.003 1.598", "H -1.104 0.892 3.193", "H -3.065 2.186 2.582", "H 1.429 -0.296 3.156", "H -0.236 -2.060 3.211", "H 1.993 -2.498 2.329", "H -0.966 -1.670 0.198", "H -1.933 0.555 -1.696", "H -0.122 -2.071 -2.819", "H -3.144 -0.154 -2.351", "H -1.209 -2.462 -1.207", "H -2.173 -1.205 -0.810", "H -0.963 -3.354 -3.090", "H 0.932 -0.911 0.215"]}, "run_times": ["search by a learned potential (OrbMol-v2) plus a model of solvation (33 atoms): 684 s on 32 vCPUs (AMD EPYC).", "convergence of saddles, with the descents to their ends, by B3LYP-D4 in C-PCM water, in PySCF, 5 runs (33 atoms): 1,004 to 1,838 s each on 16 vCPUs (AMD EPYC).", "relaxation of the lowest candidates by B3LYP-D4 in C-PCM water, in PySCF, 6 runs (33 atoms): 96 to 1,148 s each on 16 vCPUs (AMD EPYC, Intel Xeon).", "vibrations by B3LYP-D4 in C-PCM water, in PySCF, 9 runs (33 atoms): 1,155 to 2,101 s each on 32 vCPUs (AMD EPYC, Intel Xeon).", "def2-TZVPD single points in PySCF, in four functionals in SMD water, and in ωB97M-V also in C-PCM and a vacuum, 9 runs (33 atoms): 1,083 to 1,903 s each on 8 vCPUs (AMD EPYC, Intel Xeon).", "search by a learned potential (OrbMol-v2) plus a model of solvation, 3 runs (16 to 18 atoms): 192 to 403 s each on 16 vCPUs (AMD EPYC).", "relaxation of the lowest candidates by B3LYP-D4 in C-PCM water, in PySCF, 2 runs (17 to 18 atoms): 213 to 506 s each on 8 vCPUs (AMD EPYC).", "vibrations by B3LYP-D4 in C-PCM water, in PySCF, 3 runs (16 to 18 atoms): 191 to 562 s each on 16 vCPUs (AMD EPYC, Intel Xeon).", "relaxation of the lowest candidates by B3LYP-D4 in C-PCM water, in PySCF, 3 runs (6 to 16 atoms): 17 to 214 s each on 4 vCPUs (AMD EPYC).", "search by a learned potential (OrbMol-v2) plus a model of solvation, 2 runs (6 to 7 atoms): 18 to 141 s each on 4 vCPUs (AMD EPYC).", "vibrations by B3LYP-D4 in C-PCM water, in PySCF, 2 runs (6 to 7 atoms): 21 to 86 s each on 4 vCPUs (AMD EPYC).", "ωB97M-V/def2-QZVPPD single point in SMD water, in PySCF, 7 runs (33 atoms): 280 to 566 s each on 32 vCPUs (AMD EPYC, Intel Xeon).", "def2-TZVPD single points in PySCF, in four functionals in SMD water, and in ωB97M-V also in C-PCM and a vacuum, 5 runs (6 to 18 atoms): 39 to 598 s each on 4 vCPUs (AMD EPYC, Intel Xeon).", "ωB97M-V/def2-QZVPPD single point in SMD water, in PySCF (17 atoms): 117 s on 8 vCPUs (Intel Xeon).", "ωB97M-V/def2-QZVPPD single point in SMD water, in PySCF (16 atoms): 236 s on 4 vCPUs (AMD EPYC)."]}